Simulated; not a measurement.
{"formula": "CsNpF8", "space_group": "P4/nmm", "property": "electric field gradients and quadrupole couplings", "method": {"name": "r²SCAN", "program": "dft", "known_error": "In our tests on 74 crystals, 83 quadrupole couplings of various elements lay typically 10% from the measured ones, and within 25% four times in five, though small ones can be far off."}, "notes": ["The gradients are for atoms at rest. Vzz is the tensor's principal value of largest size. A coupling is the size of eQVzz/h, for the isotope's tabulated quadrupole moment Q (Stone, IAEA, INDC(NDS)-0833, 2021). A site's number counts its element's sites in the structure's order. The gradients are calculated with harder PAW data than usual, which can change the gradients at elements other than Np by about a tenth.", "Spin–orbit coupling is left out, which can move the gradients at and beside Np. In our tests it moved some heavy elements' by next to nothing, and Bi's in Bi₂Se₃ by over half.", "The remaining notes are on the crystal's structure and ground state.", "Where empty 5f levels set the gap, that in r²SCAN can be far narrower than a hybrid functional's, and we haven't tested it against measurement.", "With spin–orbit coupling a gap in r²SCAN is usually too narrow, so it needn't be nearer the real one than the gap without."], "values": {"sites": {"Cs": {"Vzz_1e21_V_per_m2": 4.56, "asymmetry": 0.0, "isotope": "133Cs", "quadrupole_coupling_size_MHz": 0.378, "highest_NQR_line_MHz": 0.081}, "Np": {"Vzz_1e21_V_per_m2": 68.0, "asymmetry": 0.0, "Vzz_axis": "along c"}, "F1": {"Vzz_1e21_V_per_m2": 9.4, "asymmetry": 0.16}, "F2": {"Vzz_1e21_V_per_m2": 9.26, "asymmetry": 0.02}}}, "structure": {"origin_choice": 2, "cell": {"a": 7.893, "c": 5.493}, "sites": [["Cs", "2a", 0.75, 0.25, 0], ["Np", "2c", 0.25, 0.25, 0.3991], ["F", "8i", 0.25, 0.0317, 0.6044], ["F", "8j", 0.0964, 0.0964, 0.1866]], "relaxed_in": "r²SCAN", "starting_structure": "a guess, made by putting other elements into another crystal's structure, and relaxing or resizing it with learned potentials"}, "ground_state": {"method": "r²SCAN", "program": "dft", "energy_above_hull_meV_per_atom": 0, "magnetic_order": "none"}, "run_times": {"this_property": ["r²SCAN single point with electric field gradients (20 atoms, 175 k-points, 800 eV cutoff): 2.2 min on 4 vCPUs (Intel Xeon)."]}}